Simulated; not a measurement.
{"formula": "V2O5", "space_group": "Cc", "property": "Seebeck coefficient against doping and temperature", "of": {"carriers": "holes"}, "method": {"name": "Boltzmann equation at a constant relaxation time, on r²SCAN's bands with spin–orbit coupling", "program": "The DFT code and BoltzTraP2 26.3.1", "known_error": "In our only tests with gaps over 1 eV in r²SCAN, on three oxides and TiCoSb, whose gaps reach 2.2 eV, it fell short of all 14 measured coefficients, typically by a third."}, "notes": ["BoltzTraP2 interpolated the bands from 235 k-points that symmetry leaves distinct, and misses further points near the edges by about 1 meV.", "Each mass is that of one parabolic band with as many holes and the same conductivity or Seebeck coefficient.", "The values without an axis are for grains of all orientations side by side. In so low a symmetry the axes are the conductivity's principal ones, which are found anew at each doping and temperature.", "While one sign of carrier conducts, the coefficient depends on how the relaxation time changes with energy, and not on its length. The second set of values has scattering in proportion to the density of states, which in doped crystals missed measurements by more, nearly always falling short, and sometimes had the wrong sign.", "Doping only moves the Fermi level in the static crystal's bands, which is crude at 10²¹ per cm³. Phonon drag and polarons are left out, and whether the crystal can be so doped or so heated isn't calculated.", "The remaining notes are on the crystal's structure and ground state.", "The gap in r²SCAN is typically 20 to 30% too narrow, by our tests."], "caution": "Some of these results are doubtful; see the notes after them.", "structure": {"cell": {"a": 7.603, "b": 7.31, "c": 7.568, "beta": 116.41}, "sites": [["V", "4a", 0, 0.1266, 0], ["V", "4a", 0.2024, 0.2708, 0.7061], ["O", "4a", 0.1191, 0.2632, 0.9038], ["O", "4a", 0.1623, -0.0197, 0.1732], ["O", "4a", 0.3306, 0.5039, 0.3222], ["O", "4a", 0.3906, 0.245, 0.6119], ["O", "4a", 0.5167, 0.1575, 0.0203]], "relaxed_in": "r²SCAN", "starting_structure": "a calculated one from the Open Quantum Materials Database"}, "values": {"net_doping_per_cm3": [1e+18, 1e+19, 1e+20, 1e+21], "seebeck_coefficient_microvolt_per_K": {"300 K": [682, 484, 289, 113], "600 K": [759, 560, 363, 170], "900 K": [800, 602, 404, 208]}, "seebeck_coefficient_with_scattering_by_density_of_states_microvolt_per_K": {"300 K": [629, 431, 238, 71], "600 K": [708, 510, 312, 121], "900 K": [753, 555, 357, 162]}, "seebeck_coefficient_by_axis_microvolt_per_K": {"best conducting": {"300 K": [687, 488, 293, 117], "600 K": [764, 566, 368, 175], "900 K": [806, 607, 409, 214]}, "second": {"300 K": [681, 483, 287, 112], "600 K": [757, 559, 361, 168], "900 K": [798, 600, 401, 206]}, "third": {"300 K": [676, 477, 282, 106], "600 K": [750, 552, 354, 161], "900 K": [791, 593, 395, 199]}}, "conductivity_over_relaxation_time_1e18_per_ohm_m_s": {"300 K": [0.011, 0.11, 1.1, 10], "600 K": [0.0088, 0.088, 0.87, 7.9], "900 K": [0.0067, 0.067, 0.66, 6.1]}, "conductivity_over_relaxation_time_by_axis_1e18_per_ohm_m_s": {"best conducting": {"300 K": [0.014, 0.14, 1.4, 14], "600 K": [0.012, 0.12, 1.2, 11], "900 K": [0.0097, 0.097, 0.96, 8.9]}, "second": {"300 K": [0.0099, 0.099, 0.98, 9.2], "600 K": [0.008, 0.08, 0.79, 7.2], "900 K": [0.0061, 0.061, 0.6, 5.5]}, "third": {"300 K": [0.0078, 0.078, 0.77, 6.9], "600 K": [0.006, 0.06, 0.59, 5.2], "900 K": [0.0044, 0.044, 0.43, 3.9]}}, "undoped_seebeck_coefficient_microvolt_per_K": {"900 K": -358}, "undoped_seebeck_coefficient_with_scattering_by_density_of_states_microvolt_per_K": {"900 K": -822}, "undoped_seebeck_coefficient_by_axis_microvolt_per_K": {"best conducting": {"900 K": -535}, "second": {"900 K": -134}, "third": {"900 K": -11}}, "undoped_conductivity_over_relaxation_time_1e18_per_ohm_m_s": {"900 K": 7.3e-05}, "undoped_conductivity_over_relaxation_time_by_axis_1e18_per_ohm_m_s": {"best conducting": {"900 K": 0.00013}, "second": {"900 K": 5.2e-05}, "third": {"900 K": 3.4e-05}}, "undoped_carriers_of_each_sign_per_cm3": {"900 K": 3700000000000000.0}, "fermi_level_below_the_valence_band_top_eV": {"300 K": [-0.14, -0.08, -0.02, 0.07], "600 K": [-0.34, -0.22, -0.1, 0.04], "900 K": [-0.57, -0.39, -0.21, -0.02]}, "conductivity_mass_in_electron_masses": {"300 K": [2.6, 2.6, 2.6, 2.8], "600 K": [3.2, 3.2, 3.2, 3.6], "900 K": [4.2, 4.2, 4.2, 4.6]}, "seebeck_mass_in_electron_masses": {"300 K": [4.3, 4.3, 4.3, 4.2], "600 K": [3.9, 3.9, 3.9, 3.7], "900 K": [3.6, 3.6, 3.6, 3.4]}, "highest_power_factor_over_relaxation_time_1e10_W_per_m_K2_s": {"300 K": 14, "600 K": 23, "900 K": 26}, "doping_at_that_power_factor_per_cm3": {"300 K": 6e+20, "600 K": 9e+20, "900 K": 1e+21}, "seebeck_coefficient_at_that_power_factor_microvolt_per_K": {"300 K": 148, "600 K": 179, "900 K": 208}, "gap_of_these_bands_eV": 1.9}, "ground_state": {"method": "r²SCAN", "program": "dft", "energy_above_hull_meV_per_atom": 15, "magnetic_order": "none"}, "notes_on_the_results": {"notes": ["The bands have a gap of 1.90 eV, against a gap of 1.90 eV without spin–orbit coupling.", "Within 0.3 eV of their top, the valence bands have maxima at the zone-boundary point k = (0.5, 0.5, −0.5) (2 valleys) and at the zone-boundary point k = (0, 0, 0.5) (one valley, 0.18 eV lower). Here k is in the reciprocal axes of the conventional cell. Valleys with a barrier of under 15 meV between them count as one.", "The undoped values hang on the gap, and the coefficient above all on the assumption that electrons and holes have the same relaxation time. At 900 K they hold only for a perfect crystal, since a real one's defects can outnumber so few carriers. At 900 K the coefficient can be tens of μV/K off, since the sums count no state over 18 kT from the Fermi level. At 300 and 600 K the gap is too wide for the sums to give them.", "The highest power factor is sought among the dopings of 10¹⁷ to 10²¹ per cm³ that give the coefficient the carriers' own sign, and leave the Fermi level within 0.5 eV of the gap. At 900 K it is still rising at one of those limits.", "The remaining notes are on the crystal's structure and ground state.", "The crystal lies 15 meV per atom above another structure of this formula, one from our own calculations in space group P4/n."]}, "run_times": {"this_property": ["r²SCAN+SOC single point with band energies, 2 runs (14 atoms, 63 k-points): 24 s (bands at 70 k-points) and 51 s (bands at 205 k-points) on 16 vCPUs (AMD EPYC).", "BoltzTraP2, band interpolation and Boltzmann transport (14 atoms, 22 bands, 235 irreducible k-points): 7 s on 4 vCPUs (AMD EPYC).", "BoltzTraP2, band interpolation and search for valleys (14 atoms, 22 bands, 235 irreducible k-points): 4 s on 4 vCPUs (AMD EPYC).", "Together these used 21 vCPU-minutes."]}}